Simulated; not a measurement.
{"formula": "RbRuH2Cl8", "space_group": "P-1", "property": "Mössbauer parameters", "of": {"nucleus": "99Ru"}, "method": {"name": "r²SCAN+rVV10", "program": "dft", "known_error": "In our tests its isomer shifts missed 11 measured ones by 0.06 mm/s on average, of a range of 1.9."}, "notes": ["The parameters are for atoms at rest. Velocities are for the γ ray of 89.4 keV. The coupling is eQVzz, for the excited level's tabulated quadrupole moment Q of +231 mb (Stone, IAEA, INDC(NDS)-0833, 2021).", "The hyperfine field rests on the calculated magnetic order, leaves out its orbital and dipolar parts, which can be as large, and isn't given as a value. In our tests on two oxides, with parallel spins, it was 0.9 and 2.9 times the measured one.", "The isomer shift is against Ru metal, from the density at the nucleus by a straight line that is fitted to the measured shifts of 11 sites. Four of those are complex ions, which we calculated in salts of our own choice. We haven't compared this nucleus's calculated couplings with measured ones.", "The gradients are those of the magnetic state, whose order, uneven filling of the orbitals or slight distortion can give a site a gradient or an asymmetry that the structure's symmetry forbids.", "The gradient at Ru depends on how its open d shell is filled, which spin–orbit coupling, left out here, can change. In our tests on four salts of Fe with nearly degenerate d orbitals, the splittings were mostly 1.6 to 3 times too large.", "The remaining notes are on the crystal's structure and ground state.", "Without a U, the gap in r²SCAN+rVV10 of a compound with moments on an open d shell can be several times too narrow.", "r²SCAN+rVV10 can choose the wrong magnetic order, or give one to a crystal that really has none."], "caution": "The crystal's structure or ground state is in some doubt; see the notes after the results.", "values": {"sites": {"Ru": {"isomer_shift_mm_per_s": -0.15, "quadrupole_coupling_mm_per_s": -0.28, "Vzz_1e21_V_per_m2": -3.6, "asymmetry": 0.48, "Vzz_axis": "towards a neighbouring Cl", "contact_hyperfine_field_T": null}}}, "structure": {"cell": {"a": 6.051, "b": 6.239, "c": 7.615, "alpha": 84.12, "beta": 77.51, "gamma": 80.33}, "sites": [["Rb", "1a", 0, 0, 0], ["Ru", "1f", 0.5, 0, 0.5], ["H", "2i", 0.3695, 0.4146, 0.2008], ["Cl", "2i", 0.1416, 0.1977, 0.5518], ["Cl", "2i", 0.208, 0.457, 0.1065], ["Cl", "2i", 0.3546, 0.6969, 0.6561], ["Cl", "2i", 0.4442, 0.8935, 0.2332]], "relaxed_in": "r²SCAN+rVV10", "starting_structure": "a calculated one from the Alexandria database"}, "ground_state": {"method": "r²SCAN+rVV10", "program": "dft", "energy_above_hull_meV_per_atom": 11, "magnetic_order": "antiferromagnetic"}, "notes_on_the_results": {"notes": ["At Ru the calculation gives a contact hyperfine field of size 42.2 T.", "By Löwdin's projections, Ru's d orbitals hold 6.39 electrons, and dxy + dx²−y² − (dxz + dyz)/2 − dz² is −0.02, with z along the axis of Vzz. These counts move charge from anions to cations, so they compare only between sites with like neighbours, and to about 0.03 electron. A positive imbalance makes Vzz more positive, but uneven p orbitals, which aren't counted, often outweigh it.", "The remaining notes are on the crystal's structure and ground state.", "The ground state leaves out spin–orbit coupling, which is strong on Ru, and can change or remove the moments, and with them the order and any gap."]}, "run_times": {"this_property": ["r²SCAN+rVV10 single point with electric field gradients (24 atoms, 72 k-points, spin-polarised): 40 s on 16 vCPUs (Intel Xeon).", "r²SCAN+rVV10 single point (24 atoms, 72 k-points, spin-polarised): 51 s on 16 vCPUs (Intel Xeon).", "Together these used 24 vCPU-minutes."]}}